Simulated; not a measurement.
{"formula": "TbCrO3", "space_group": "Pnma", "property": "magnetic ordering temperature, exchange couplings and magnons", "method": {"name": "r²SCAN linear response, with a classical Monte Carlo", "program": "Our DFT code and UppASD 6.0.2"}, "notes": ["The spins are turned slightly, with all the electrons free to relax, and the energy is mapped on E = −Σ J e·e over pairs of unit vectors, so a positive J favours parallel spins.", "The magnons are from linear spin-wave theory without anisotropy.", "The response leaves out the U with which the crystal was relaxed.", "The Curie–Weiss temperature is much rougher than an ordering temperature, and can have the wrong sign where couplings compete.", "A coupling's neighbours are the number of such pairs that an atom of its first site has, on average.", "With the same couplings, quantum spins S would have mean-field and Curie–Weiss temperatures (S + 1)/S times as large as these classical ones.", "The remaining notes are on the crystal's structure and ground state.", "Tb is calculated as trivalent, with its 4f electrons held in the core, so their moment and levels are left out. Its PAW file is pslibrary's, regenerated with an added f projector that was set by agreement with VASP.", "Tb's filled 4f level can really lie above the anions' bands, and narrow the gap greatly.", "In our tests on oxides, the gap in r²SCAN with a U missed measured ones by 0.5 eV on average, and was about as often too wide as too narrow.", "r²SCAN+U can choose the wrong magnetic order, or give one to a crystal that really has none."], "values": {"neel_temperature_without_4f_moments_K": 100, "mean_field_temperature_without_4f_moments_K": 139, "curie_weiss_temperature_without_4f_moments_K": -149, "model_keeps_the_order": true, "magnon_bandwidth_meV": 26, "fastest_magnon_speed_km_per_s": 8.6, "mean_spins_with_what_they_induce_μB": {"Cr": 2.94}, "chief_couplings": [{"pair": "Cr–Cr", "distance_Å": 3.78, "neighbours": 2, "spins": "opposed", "J_meV": -5.57}, {"pair": "Cr–Cr", "distance_Å": 3.82, "neighbours": 4, "spins": "opposed", "J_meV": -6.49}, {"pair": "Cr–Cr", "distance_Å": 5.37, "neighbours": 4, "spins": "parallel", "J_meV": -0.2}, {"pair": "Cr–Cr", "distance_Å": 5.37, "neighbours": 4, "spins": "parallel", "J_meV": -0.1}, {"pair": "Cr–Cr", "distance_Å": 5.54, "neighbours": 2, "spins": "parallel", "J_meV": -0.4}]}, "structure": {"cell": {"a": 5.535, "b": 7.563, "c": 5.259}, "sites": [["Tb", "4c", 0.0659, 0.25, 0.4825], ["Cr", "4a", 0, 0, 0], ["O", "4c", 0.4669, 0.25, 0.6031], ["O", "8d", 0.1996, 0.553, 0.6953]], "relaxed_in": "r²SCAN+U (U = 1 eV on Cr)", "starting_structure": "a calculated one from the Materials Project"}, "measured": ["The measured magnetic order of its Cr atoms is antiferromagnetic (quoted by Dubey et al., arXiv:2406.19784, 2024).", "A real order can be non-collinear, or repeat over a longer distance than any of the few arrangements that are calculated."], "ground_state": {"method": "r²SCAN+U", "program": "our DFT code", "energy_above_hull_meV_per_atom": 0, "magnetic_order_without_4f_moments": "antiferromagnetic"}, "notes_on_the_results": {"notes": ["In this calculation it is an insulator. The 4f spins of Tb are left out, since those electrons are held in the core. So these results are for the other spins alone. In the real crystal the 4f spins couple to those, which can change the order, its temperature and its magnons, most where the other spins' own couplings are weak.", "All of one atom's couplings add up to: Cr +36.0 meV. In such a sum each counts as positive where it favours this order. The model fades them out between 7 and 14 Å, and each sum is of the faded ones, though the chief couplings are given whole. In the model, parallel spins lie 37 meV per spin above this order, with the structure held.", "In the model this order is stable against every small turn, so no spiral, canting or other order lies lower.", "The response is on a k-mesh of 96 points, with a smearing of 0.05 eV.", "For Cr, Mn, Fe and Ni, r²SCAN's couplings are usually too strong (judging by Alaei et al., arXiv:2504.15764). Classical spins order too low, which partly hides that in the temperature."]}, "run_times": {"this_property": ["Our DFT code, r²SCAN single point (20 atoms, 72 k-points, spin-polarised, light settings): 8 s on 16 vCPUs (AMD EPYC).", "Our DFT code, r²SCAN single point with exchange couplings (20 atoms, 96 k-points, spin-polarised): 4.2 min on 16 vCPUs (Intel Xeon).", "UppASD, classical Heisenberg Monte Carlo temperature scan with the model's ground state and spin waves (4 spins and 412 couplings per cell, supercells of some thousands of spins): 1.8 min on 2 vCPUs (AMD EPYC).", "Together these used 72 vCPU-minutes."]}}